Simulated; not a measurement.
{"formula": "Mg14InAl", "space_group": "P4/mmm", "property": "plasma frequency and Fermi velocity", "method": {"name": "r²SCAN", "program": "The DFT code and BoltzTraP2 26.3.1", "known_error": "In our tests on 28 metals, its plasma frequencies missed the measured ones by 13% in the median and were mostly too high, most of all in the magnets Fe and FeSn, at 1.7 and 2.6 times the measured."}, "notes": ["BoltzTraP2 interpolated the bands from 7200 irreducible k-points. The sums over the Fermi surface are at 300 K, without spin–orbit coupling. The plasma frequency is Drude's, unscreened. All electrons are taken to have one mean free path λ, which isn't calculated. Correlations that make electrons heavier are left out."], "structure": {"cell": {"a": 6.293, "c": 8.925}, "sites": [["Mg", "1a", 0, 0, 0], ["Mg", "1c", 0.5, 0.5, 0], ["Mg", "2e", 0, 0.5, 0.5], ["Mg", "2f", 0, 0.5, 0], ["Mg", "8r", 0.2528, 0.2528, 0.2569], ["In", "1b", 0, 0, 0.5], ["Al", "1d", 0.5, 0.5, 0.5]], "relaxed_in": "r²SCAN", "starting_structure": "a calculated one from the Alexandria database"}, "values": {"plasma_frequency_eV": 7.22, "rms_fermi_velocity_1e5_m_per_s": 10.7, "resistivity_times_mean_free_path_1e-16_ohm_m2": 10.5, "lowest_plasma_frequency_eV": 7.17, "highest_plasma_frequency_eV": 7.31, "resistivity_times_mean_free_path_along_best_axis_1e-16_ohm_m2": 10.4, "resistivity_times_mean_free_path_along_worst_axis_1e-16_ohm_m2": 10.6}, "ground_state": {"method": "r²SCAN", "program": "dft", "energy_above_hull_meV_per_atom": 18, "magnetic_order": "none"}, "notes_on_the_results": {"notes": ["The plasma frequency is 7.17 eV in the ab plane and 7.31 along c, with a root mean square of 7.22. On their own k-mesh, these sums have 0.38 states per eV and atom at the Fermi level.", "The resistivity times λ is 10.6 × 10⁻¹⁶ Ω m² in the ab plane and 10.4 along c, with a harmonic mean of 10.5."]}, "run_times": {"this_property": ["r²SCAN single point with band energies, 17 runs (16 atoms, 150 k-points): from 11 s (bands at 32 k-points) to 63 s (bands at 1,800 k-points) on 16 vCPUs (AMD EPYC), summing to 8.9 min.", "BoltzTraP2, band interpolation and Boltzmann transport, 6 runs (16 atoms, 9 bands): from 10 s (32 irreducible k-points) to 76 s (2,640 irreducible k-points) on 4 vCPUs (AMD EPYC), summing to 2.4 min.", "BoltzTraP2, band interpolation and Boltzmann transport (16 atoms, 9 bands, 7,200 irreducible k-points): 5.2 min on 32 vCPUs (AMD EPYC).", "Together these used 5.3 vCPU-hours."]}}